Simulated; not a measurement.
{"formula": "FeCo14Ga", "space_group": "Cmmm", "property": "relaxed structure and formation energy", "method": {"name": "r²SCAN", "program": "dft", "known_error": "On magnetic metals in our tests, it missed measured formation enthalpies by 0.08 eV per atom and volumes by 2% on average. Its competing phases and elements may have used any of our builds. Put on one zero, their energies agreed within 0.13 meV per atom in nine of ten, but about one magnetic run in fifty ended in another state."}, "notes": ["A learned potential took the relaxation's first steps, and DFT finished it. No distortion of lower symmetry was looked for, except any that an order of spins or orbitals brings, so the crystal may be unstable against one.", "The hull is built from a list of measured and predicted phases of these elements, in the same method. Most of those were relaxed by a learned potential and then loosely by DFT, which in a few left the potential's cell as it was.", "In our tests the cohesive energies of 22 transition metals missed by 0.4 eV per atom on average, and a compound carries its elements' errors in proportion.", "The states at the Fermi level are averaged over about 0.1 eV.", "A label such as Co1 counts that element's sites, in the structure's order.", "The formation energy is relative to ferromagnetic bcc Fe, ferromagnetic fcc Co (lower in r²SCAN than its usual form) and α-Ga.", "r²SCAN puts the magnetic metals Cr, Fe and Co too low in energy beside many of their compounds, so one that has been made can seem unstable, most of all where that element is among its competing phases. In our tests, the formation energies of CoSb, Co₂P, Zr₂Co, HfCo₂, FeGe, FeSi and Cr₃Si lay about 0.1 to 0.2 eV per atom above measured ones, but those of Pt's alloys with Cr or Fe (CrPt₃, FePt, FePt₃ and Fe₃Pt) lay about as far below.", "r²SCAN can give a metal moments that are too large, or that the real one lacks, and can choose the wrong order."], "values": {"formation_energy_eV_per_atom": -0.049, "energy_above_hull_meV_per_atom": 14, "cohesive_energy_eV_per_atom": 4.65, "band_gap_eV": 0.0, "states_at_fermi_level_per_eV_per_atom": 0.77, "unenhanced_sommerfeld_coefficient_mJ_per_K2_per_mol_of_atoms": 1.81, "density_g_per_cm3": 8.84, "volume_Å3_per_atom": 11.16, "magnetic_order": "ferromagnetic", "kind_of_order_is_decided_in_this_method": true, "net_moment_μB_per_formula_unit": 29.18, "dimensions_of_bonding": 3, "is_polar": false, "nearest_neighbours_Å": {"Co–Co": 2.4, "Co–Ga": 2.44, "Fe–Co": 2.44}, "neighbours": {"Fe": "12 Co (8 at 2.44 and 4 at 2.84 Å) and 2 Ga at 2.81 Å", "Co1, Co2 and Co4": "14 Co (8 at 2.40 to 2.44 and 6 at 2.80 to 2.82 Å)", "Co3": "2 Fe at 2.44 Å, 2 Ga at 2.44 Å and 10 Co (4 at 2.45, 2 at 2.81 and 4 at 2.84 Å)", "Co5": "12 Co (8 at 2.43 to 2.45 and 4 at 2.80 to 2.82 Å), 1 Ga at 2.82 Å and 1 Fe at 2.84 Å", "Co6": "12 Co (6 at 2.40 to 2.44 and 6 at 2.76 to 2.87 Å), 1 Fe at 2.44 Å and 1 Ga at 2.48 Å", "Ga": "12 Co (4 at 2.44, 4 at 2.48 and 4 at 2.82 Å) and 2 Fe at 2.81 Å"}, "lowest_mixture_of_other_formulas": [{"formula": "Co", "share_of_atoms": 0.75}, {"formula": "Co2FeGa", "space_group": "Fm-3m", "share_of_atoms": 0.25, "formation_energy_eV_per_atom": -0.252, "structure_is_from": "the Materials Project"}], "energy_above_that_mixture_meV_per_atom": 14}, "structure": {"cell": {"a": 5.627, "b": 7.964, "c": 7.972}, "sites": [["Fe", "2a", 0, 0, 0], ["Co", "2c", 0.5, 0, 0.5], ["Co", "2d", 0, 0, 0.5], ["Co", "4e", 0.25, 0.25, 0], ["Co", "4f", 0.25, 0.25, 0.5], ["Co", "8n", 0, 0.2515, 0.2518], ["Co", "8o", 0.2451, 0, 0.2533], ["Ga", "2b", 0.5, 0, 0]], "relaxed_in": "r²SCAN", "before_relaxation": {"source": "a calculated one from the Alexandria database", "space_group": "Amm2", "cell": {"a": 8.119, "b": 5.037, "c": 8.656}, "sites": [["Fe", "2a", 0, 0, 0], ["Co", "2b", 0.5, 0, 0.004], ["Co", "2b", 0.5, 0, 0.5038], ["Co", "4c", 0.2515, 0, 0.172], ["Co", "4c", 0.2542, 0, 0.6724], ["Co", "4d", 0, 0.249, 0.7526], ["Co", "4e", 0.5, 0.249, 0.754], ["Co", "8f", 0.2566, 0.2489, 0.9204], ["Ga", "2a", 0, 0, 0.5015]]}}, "notes_on_the_results": {"notes": ["The crystal's relaxation began in space group Amm2 with 16 atoms in the primitive cell, and ended within 0.03 Å of the higher symmetry of space group Cmmm.", "No other structure of this formula was found to lie lower."]}, "run_times": {"relaxation_and_ground_state": ["r²SCAN single point (16 atoms, 48 k-points, spin-polarised): 20 s on 4 vCPUs (Intel Xeon 6975P-C).", "r²SCAN single point (16 atoms, 1,152 k-points, spin-polarised): 83 s on 16 vCPUs (AMD EPYC).", "r²SCAN relaxation, 3 runs (16 atoms, spin-polarised): from 65 s (240 k-points, 6 steps) to 2.4 min (256 k-points, 14 steps) on 16 vCPUs (AMD EPYC), summing to 5.0 min.", "r²SCAN single point (16 atoms, 256 k-points, light settings): 23 s on 4 vCPUs (AMD EPYC).", "r²SCAN single point, 56 runs (spin-polarised): from 15 s to 93 s (both of those: 16 atoms, 256 k-points, light settings) on 16 vCPUs (AMD EPYC), summing to 31 min.", "r²SCAN relaxation, 4 runs (16 atoms, spin-polarised): from 53 s (240 k-points, 6 steps) to 3.3 min (240 k-points, 12 steps) on 16 vCPUs (AMD EPYC), summing to 6.5 min.", "r²SCAN relaxation, with its SCF unconverged (16 atoms, 240 k-points, spin-polarised): 3.8 min on 16 vCPUs (AMD EPYC).", "r²SCAN relaxation (16 atoms, 240 k-points, spin-polarised, 8 steps): 28 min on 16 vCPUs (AMD EPYC).", "r²SCAN single point with band energies (16 atoms, 1,152 k-points, bands at 200 k-points, spin-polarised): 5 s on one H100 GPU.", "Together these used 20 vCPU-hours and 5 s of an H100."]}}